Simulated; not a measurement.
{"formula": "ZnC2O4", "space_group": "P2_1/c", "property": "band gap under pressure", "method": {"name": "r²SCAN, from cells of slightly less and more volume with the shape and atoms relaxed, at 0 K", "program": "dft", "known_error": "In our tests of r²SCAN on nine mostly stiff crystals without moments, the gap's dE/d ln V was on average 1.0 eV from the measured one and its dE/dP 7 meV per GPa, though a soft crystal's error per GPa can be many times that."}, "notes": ["The remaining notes are on the crystal's structure and ground state.", "The gap in r²SCAN is typically 20 to 30% too narrow, by our tests."], "caution": "Some of these results are doubtful; see the notes after them.", "values": {"gap_slope_with_pressure_meV_per_GPa": null, "gap_slope_with_log_volume_eV": null, "least_direct_gap_slope_with_log_volume_eV": -0.45, "hydrostatic_bulk_modulus_GPa": 40.0}, "structure": {"cell": {"a": 5.331, "b": 5.118, "c": 6.132, "beta": 119.68}, "sites": [["Zn", "2a", 0, 0, 0], ["C", "4e", 0.4554, 0.1182, 0.9101], ["O", "4e", 0.2015, 0.2029, 0.8223], ["O", "4e", 0.3574, 0.7099, 0.6351]], "relaxed_in": "r²SCAN", "starting_structure": "a calculated one from the Materials Project"}, "ground_state": {"method": "r²SCAN", "program": "dft", "energy_above_hull_meV_per_atom": 81, "band_gap_eV": 3.73, "magnetic_order": "none"}, "notes_on_the_results": {"notes": ["With 2% less and more volume (steps of 0.02 in ln V), and the shape and atoms relaxed, the pressure changes by +0.87 and −0.73 GPa, which is a bulk modulus of 40.0 GPa. Each 1% of volume changes a by 0.00%, b by 0.69% and c by 0.28%, and the angles too.", "The r²SCAN gap changes by −21 meV when squeezed and by −8 meV when stretched. Those make no single slope, as the bottom of the conduction bands moves to another k-point when squeezed. The squeezed side alone gives a dE/d ln V of 1.03 eV and the stretched side −0.42, and neither counts as a result.", "The least direct gap changes by +10 meV when squeezed and by −8 meV when stretched, so its dE/d ln V is −0.45 eV and its dE/dP is 11.3 meV per GPa.", "A slope of under 1 eV in the volume is within the method's error, so even its sign is unsure."]}, "run_times": {"this_property": ["r²SCAN relaxation in a fixed cell, 7 runs (14 atoms, 294 k-points): from 8 s (1 step) to 15 s (6 steps) on 16 vCPUs (AMD EPYC), summing to 77 s.", "r²SCAN single point with band energies, 3 runs (14 atoms, 72 k-points, bands at 75 k-points): 6 to 9 s each on 4 vCPUs (AMD EPYC), summing to 22 s.", "Together these used 22 vCPU-minutes."]}}